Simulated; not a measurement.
{"formula": "LiSr2(CN2)Br3", "space_group": "Fd-3m", "property": "point defect", "of": {"defect": "interstitial H"}, "method": {"name": "r²SCAN supercell at one k-point, searched from several starting structures in PBEsol, corrected for its size, and set against HSE06's band edges", "program": "VASP 6.6.1, with our DFT code for the band edges and the permittivity, and pydefect 0.10.1 for the correction", "known_error": "Hydrogen's levels were 0.07 eV from measured ones on average in eight semiconductors, though in wide gaps it came out deep where a shallow state is also seen; formation energies were 0.5 eV off for Schottky and Frenkel pairs, nearly all in halides, and a like calculation of neutral oxygen vacancies was 0.8 eV off."}, "notes": ["Charges from +1 to −1 were calculated, in a supercell of 72 atoms whose images lie 10.3 Å apart. There, at one mean-value k-point, away from Γ, VASP relaxed ten defect structures with PBEsol, and then, with r²SCAN, the best at each charge that the defect held. A relaxation stops, often at its first step in the second functional, once it is predicted to gain under 4 meV more in the first or 8 meV in the second, and that gain is counted. One that runs out of steps may have up to 50 meV left. The size correction (after Kumagai and Oba) uses a static permittivity of 12.5.", "Aligned by the mean electrostatic potential, HSE06's valence-band top lies 0.56 eV below r²SCAN's, and its conduction-band bottom 0.04 eV below r²SCAN's, whose gap is 4.70 eV with the supercell's settings. Unless it is said below, a deep level stays put while those edges move, so its depth changes by that edge's shift.", "Only its likeliest places were calculated, so a lower one may have been missed. Only the nearest neighbours are listed, so longer bonds may be left out. HSE06 often makes so wide a gap too narrow, by a few tenths of an eV or, in the widest, by over 2 eV, so levels may lie further from one edge or both than is given, and one just inside the true gap may be missed. The edges' error also passes into the formation energies of charged states, and of those with a shallow or localised carrier.", "The remaining notes are on the crystal's structure and ground state.", "The gap in r²SCAN is typically 20 to 30% too narrow, by our tests."], "structure": {"origin_choice": 2, "cell": {"a": 14.632}, "sites": [["Li", "16c", 0, 0, 0], ["Sr", "32e", 0.2783, 0.2783, 0.2783], ["C", "16d", 0.5, 0.5, 0.5], ["N", "32e", 0.4517, 0.4517, 0.4517], ["Br", "48f", 0.3211, 0.125, 0.125]], "relaxed_in": "r²SCAN", "starting_structure": "a calculated one from the Materials Project"}, "values": {"host_band_gap_eV": 5.22, "stable_charges": [1, -1], "transition_levels": [{"charges": "+1/-1", "above_valence_band_eV": 3.17, "below_conduction_band_eV": 2.05}], "formation_energy_with_fermi_level_at_valence_band_top_eV": {"+1": -1.01, "0": 2.94, "-1": 5.34}, "formation_energy_with_fermi_level_in_mid_gap_eV": 1.6, "growth_for_these_energies": {"favours_the_defect": "most", "chemical_potentials_from_elements_at_0_K_eV": {"H": -0.71}, "in_equilibrium_with": ["H₂ gas at 1000 K and 1 bar"]}}, "ground_state": {"method": "r²SCAN", "program": "our DFT code", "energy_above_hull_meV_per_atom": 0, "magnetic_order": "none"}, "notes_on_the_results": {"notes": ["The level (+1/−1) takes more than one electron at once (negative U), and there the charge 0 lies 0.77 eV higher.", "At a charge of +1, it has 1 N at 1.03 Å. At a charge of −1, it has 3 Li at 1.78 to 1.88 Å and 1 Sr at 2.50 Å, and one Li atom has moved 1.5 Å towards it.", "H₂ is taken as no richer than at 1000 K and 1 bar, and all else is at 0 K. Steam and hydrogen's other gaseous compounds are counted only as solids at 0 K, so in a crystal that hydrogen reduces easily the true formation energy is higher. With the Fermi level less than 1.01 eV above the valence-band top its energy is below zero, so it would form until it had pushed the Fermi level back."]}, "run_times": {"this_property": ["Our DFT code, r²SCAN single point (36 atoms, 16 k-points): 15 s on 4 vCPUs (Intel Xeon).", "Our DFT code, HSE06 single point (36 atoms, 2×2×2 k-mesh): 86 s on 16 vCPUs (Intel Xeon).", "Our DFT code, r²SCAN single point with band energies (36 atoms, 3×3×3 k-mesh, bands at 4 k-points): 48 s on 4 vCPUs (Intel Xeon).", "Our DFT code, r²SCAN DFPT Γ-point phonons, permittivity and Born charges with their ground state (36 atoms, 16 k-points, further k-points of its own for the field's response): 2.1 min on 16 vCPUs (Intel Xeon).", "pydefect, finite-size charge corrections, 10 runs: 2 to 3 s each on 4 vCPUs (AMD EPYC), summing to 24 s.", "Its runs, timed or not, include those on the perfect crystal, and any on an element, but not those behind its hull of competing phases."]}}